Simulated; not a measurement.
{"formula": "Ba6SbAs2P", "space_group": "P2_1/c", "property": "relaxed structure and formation energy", "method": {"name": "r²SCAN+rVV10", "program": "dft"}, "notes": ["A learned potential took the relaxation's first steps, and DFT finished it. No distortion of lower symmetry was looked for, except any that an order of spins or orbitals brings, so the crystal may be unstable against one.", "The values with spin–orbit coupling rest on a further run, with no atom moved. All the others leave it out.", "The hull is built from a list of measured and predicted phases of these elements, in the same method. Most of those were relaxed by a learned potential and then loosely by DFT, which in a few left the potential's cell as it was.", "A label such as Ba1 counts that element's sites, in the structure's order.", "Our list of phases has no other structure of this formula, so none was compared.", "Without spin–orbit coupling, a narrow gap in r²SCAN+rVV10 of a compound of Sb, Te, Hg or Tl can be too wide as well as too narrow."], "structure": {"cell": {"a": 8.301, "b": 8.781, "c": 13.963, "beta": 123.76}, "sites": [["Ba", "4e", 0.1312, 0.1635, 0.4525], ["Ba", "4e", 0.2125, 0.7028, 0.3936], ["Ba", "4e", 0.4184, 0.1034, 0.2604], ["Sb", "2a", 0, 0, 0], ["As", "4e", 0.2086, 0.0659, 0.7257], ["P", "2d", 0.5, 0, 0.5]], "relaxed_in": "r²SCAN+rVV10", "before_relaxation": {"source": "a calculated one from the Alexandria database", "space_group": "P2_1/c", "cell": {"a": 8.355, "b": 8.837, "c": 14.293, "beta": 123.47}, "sites": [["Ba", "4e", 0.1329, 0.1622, 0.4567], ["Ba", "4e", 0.2091, 0.7029, 0.3912], ["Ba", "4e", 0.4145, 0.101, 0.2622], ["Sb", "2a", 0, 0, 0], ["As", "4e", 0.2068, 0.0632, 0.7223], ["P", "2d", 0.5, 0, 0.5]]}}, "values": {"formation_energy_eV_per_atom": -1.22, "energy_above_hull_meV_per_atom": 97, "cohesive_energy_eV_per_atom": 3.8, "band_gap_eV": 1.05, "gap_is_direct": true, "least_direct_gap_eV": 1.05, "density_g_per_cm3": 4.42, "volume_Å3_per_atom": 42.31, "magnetic_order": "none", "formation_energy_with_spin_orbit_eV_per_atom": -1.222, "band_gap_with_spin_orbit_eV": 1.04, "least_direct_gap_with_spin_orbit_eV": 1.04, "dimensions_of_bonding": 3, "is_polar": false, "nearest_neighbours_Å": {"Ba–P": 3.1, "Ba–As": 3.23, "Ba–Sb": 3.34}, "neighbours": {"Ba1": "1 P at 3.10 Å, 2 As at 3.23 and 3.60 Å and 1 Sb at 3.34 Å [BaPAs₂Sb, with angles of 83 to 139°; 1 more As at 4.28 Å]", "Ba2": "1 P at 3.28 Å, 2 As at 3.31 and 3.56 Å and 1 Sb at 3.38 Å [BaPAs₂Sb, with angles of 84 to 130°]", "Ba3": "1 P at 3.16 Å, 2 As at 3.28 and 3.34 Å and 1 Sb at 3.48 Å [BaPAs₂Sb, with angles of 86 to 143°]", "Sb": "6 Ba (2 at 3.34, 2 at 3.38 and 2 at 3.48 Å) [octahedron, angles 74 to 106°]", "As": "6 Ba at 3.23 to 3.60 Å", "P": "6 Ba (2 at 3.10, 2 at 3.16 and 2 at 3.28 Å) [PBa₆ octahedron, angles 84 to 96°]"}, "lowest_mixture_of_other_formulas": [{"formula": "Ba3As2", "space_group": "I-42d", "share_of_atoms": 0.5, "formation_energy_eV_per_atom": -1.353, "structure_is_by_analogy": true}, {"formula": "Ba3P2", "space_group": "I-42d", "share_of_atoms": 0.25, "formation_energy_eV_per_atom": -1.259, "structure_is_from": "the Materials Project"}, {"formula": "Ba3Sb2", "space_group": "Pnma", "share_of_atoms": 0.25, "formation_energy_eV_per_atom": -1.299, "structure_is_from": "our own calculations"}], "energy_above_that_mixture_meV_per_atom": 97}, "notes_on_the_results": {"notes": ["Through its 2 As and 1 P, Ba1 shares edges with 3 Ba, and corners with 9 Ba (Ba–As/P–Ba 73 to 180°). Through their 2 As and 1 P, Ba2 and Ba3 each share an edge with 1 Ba, and corners with 13 Ba (Ba–As/P–Ba 73 to 180°). That count leaves out Sb.", "The formation energy is relative to bcc Ba, rhombohedral Sb, grey As and black P (measured enthalpies usually start from red P or else from white P, which lies higher).", "No moments survive from a start with parallel spins.", "The band gap is direct, at Γ."], "on_the_method": {"known_error": "On compounds with a large volume per atom in our tests, it missed measured formation enthalpies by 0.06 eV per atom and volumes by 1.7% on average. Its competing phases and elements may have used any of our builds. Put on one zero, their energies agreed within 0.13 meV per atom in nine of ten, but about one magnetic run in fifty ended in another state."}}, "run_times": {"relaxation_and_ground_state": ["The learned potential PET-MAD, first guess at the structure, which DFT may not use (20 atoms): 13 s on 4 vCPUs (AMD EPYC).", "r²SCAN+rVV10 single point (20 atoms, 12 k-points, spin-polarised): 15 s on 16 vCPUs (AMD EPYC).", "r²SCAN+rVV10 single point (20 atoms, 8 k-points): 16 s on 4 vCPUs (AMD EPYC).", "r²SCAN+rVV10 relaxation, 2 runs (20 atoms): 20 s (12 k-points, 6 steps) and 20 s (54 k-points, 2 steps) on 16 vCPUs (AMD EPYC).", "r²SCAN+rVV10 single point with band energies, 2 runs (20 atoms, 12 k-points): 6 s (bands at 5 k-points) and 27 s (bands at 58 k-points) on 16 vCPUs (AMD EPYC).", "r²SCAN+rVV10+SOC single point with band energies (20 atoms, 8 k-points, bands at 11 k-points): 25 s on 16 vCPUs (AMD EPYC).", "Together these used 32 vCPU-minutes."]}}